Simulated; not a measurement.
{"formula": "(H3O)Fe(AsF6)2F", "space_group": "Pnma", "property": "band gap", "method": {"name": "HSE06, without phonons or spin–orbit coupling", "program": "dft", "known_error": "In our tests on 44 magnetic insulators of 3d metals, HSE06 missed the measured gap, mostly an edge of absorption, by 0.7 eV on average, and was usually too wide."}, "notes": ["Excitations within a partly filled d shell can absorb light far below this gap.", "Coordinates of k are in the reciprocal axes of the conventional cell.", "The remaining notes are on the crystal's structure and ground state.", "r²SCAN+U+rVV10 can choose the wrong magnetic order, or give one to a crystal that really has none."], "caution": "The crystal's structure or ground state is in some doubt; see the notes after the results.", "values": {"band_gap_eV": 3.29, "gap_type": "direct", "valence_top_at": "Γ", "conduction_bottom_at": "Γ", "least_direct_gap_eV": 3.29, "sizes_of_the_largest_moments_within_atomic_spheres_μB": {"Fe": 3.37}}, "structure": {"cell": {"a": 12.222, "b": 7.168, "c": 10.373}, "sites": [["Fe", "4a", 0, 0, 0], ["H", "4c", 0.1661, 0.25, 0.4354], ["H", "8d", 0.1529, 0.1353, 0.5738], ["As", "4c", 0.3462, 0.25, 0.2514], ["As", "4c", 0.4038, 0.25, 0.7833], ["O", "4c", 0.1771, 0.25, 0.5301], ["F", "4c", 0.0447, 0.25, 0.7374], ["F", "4c", 0.0542, 0.25, 0.0125], ["F", "4c", 0.2065, 0.25, 0.2856], ["F", "4c", 0.2642, 0.25, 0.7929], ["F", "4c", 0.4835, 0.25, 0.2223], ["F", "8d", 0.1047, 0.5794, 0.1589], ["F", "8d", 0.0846, 0.5759, 0.3969], ["F", "8d", 0.137, 0.5791, 0.8725], ["F", "8d", 0.1759, 0.578, 0.6376]], "relaxed_in": "r²SCAN+U+rVV10 (U = 2.5 eV on Fe)", "starting_structure": "a calculated one from the Materials Project"}, "ground_state": {"method": "r²SCAN+U+rVV10", "program": "dft", "energy_above_hull_meV_per_atom": 28, "band_gap_eV": 2.56, "magnetic_order": "antiferromagnetic"}, "notes_on_the_results": {"notes": ["The valence bands are as high at the zone-boundary point k = (0, 0, 0.5), to within 0.01 eV.", "The remaining notes are on the crystal's structure and ground state.", "The crystal's relaxation moved far from the starting structure."]}, "run_times": {"this_property": ["HSE06 single point with band energies (80 atoms, 4 k-points, bands at 6 k-points, spin-polarised): 4.4 min on 32 vCPUs (Intel Xeon)."]}}